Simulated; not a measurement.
{"formula": "NdNiAl4", "space_group": "Cmcm", "property": "vacancy", "of": {"defect": "Al vacancy", "site": ["Al", "4a", 0, 0, 0], "charge": 0}, "method": {"name": "r²SCAN supercell, relaxed in a fixed cell", "program": "our DFT code", "known_error": "In 25 pure metals the vacancy's energy was 0.3 eV from the measured one on average and up to 1.1 eV off; no alloy or metallic compound was checked, and of magnetic compounds only two oxides, whose O vacancies were 0.3 and 0.9 eV too high."}, "notes": ["It is in a supercell of 48 atoms that repeats every 10.0 Å.", "The 4f electrons of Nd are held in the core, so their moments are left out, and their number can't change beside a vacancy.", "In the compound the chemical potential of Al is at most its element's, and wherever it is lower, the vacancy costs less by as much.", "An element's sites are numbered in the order in which the structure lists them.", "The remaining notes are on the crystal's structure and ground state.", "Nd is calculated as trivalent, with its 4f electrons held in the core, so their moment and levels are left out. Its PAW file is pslibrary's, regenerated with an added f projector that was set by agreement with VASP."], "caution": "The crystal's structure or ground state is in some doubt; see the notes after the results.", "structure": {"cell": {"a": 4.101, "b": 15.723, "c": 6.607}, "sites": [["Nd", "4c", 0, 0.3859, 0.25], ["Ni", "4c", 0, 0.7255, 0.25], ["Al", "4a", 0, 0, 0], ["Al", "4c", 0, 0.5799, 0.25], ["Al", "8f", 0, 0.192, 0.0539]], "relaxed_in": "r²SCAN", "starting_structure": "a calculated one from the Materials Project"}, "values": {"formation_energy_with_its_atom_put_in_its_element_eV": 1.49, "the_same_with_no_atom_moved_eV": 1.56, "element_as": "fcc Al (space group Fm-3m)", "change_of_net_moment_without_4f_moments_muB": 0.0}, "ground_state": {"method": "r²SCAN", "program": "our DFT code", "energy_above_hull_meV_per_atom": 5, "magnetic_order_without_4f_moments": "none"}, "notes_on_the_results": {"notes": ["Of the sites that DFT relaxed, the cheapest is Al1.", "Relaxing moves the nearest atoms: 8 Al by between 0.03 Å inwards and 0.09 Å outwards; 4 Nd by under 0.01 Å.", "A learned potential (PET-OMat) gave DFT its first guesses, and found no other low minimum by pushing the atoms around this vacancy. Also relaxed: Al2, 0.08 eV higher (its largest move is Al's 0.14 Å); Al3, 0.86 eV higher (its largest move is Al's 0.25 Å). Part of that comparison is only on the relaxation's coarser k-points.", "The remaining notes are on the crystal's structure and ground state.", "Learned potentials relaxed some other structures of this formula and put them higher, and DFT didn't calculate them, so one may still be lower."]}, "run_times": {"this_property": ["The learned potential PET-OMat, relaxations of a supercell with a vacancy (47 atoms, 3 defect positions): 45 s on 16 vCPUs (AMD EPYC).", "Our DFT code, r²SCAN relaxation in a fixed cell (47 atoms, 24 k-points, 4 steps): 5 s on one H100 GPU.", "Our DFT code, r²SCAN relaxation in a fixed cell (47 atoms, 24 k-points, 4 steps): 1.9 min on 4 vCPUs (Intel Xeon 6975P-C).", "Our DFT code, r²SCAN relaxation in a fixed cell, 2 runs (24 k-points, 4 steps): 16 s (48 atoms) and 18 s (47 atoms) on 16 vCPUs (AMD EPYC).", "Our DFT code, r²SCAN single point, 7 runs: from 12 s (12 atoms, 96 k-points) to 2.1 min (47 atoms, 24 k-points, spin-polarised) on 4 vCPUs, summing to 6.7 min.", "Our DFT code, r²SCAN single point, 6 runs: from 17 s (47 atoms, 24 k-points, spin-polarised) to 2.1 min (47 atoms, 180 k-points) on 16 vCPUs, summing to 8.3 min.", "Together these used 3.1 vCPU-hours and 5 s of an H100.", "Its runs, timed or not, include those on the perfect crystal, but not any shared ones behind its element's energy."]}}